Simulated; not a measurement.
{"what": "Modifying a surface, as before an etch: added S, on bare Si(111), with adatoms and rest atoms (2×2)", "coverage": "1 S atom in the cell, which is 0.7 per nm², or 1/12 for each (1×1) cell of the unreconstructed face", "series": "The coverage changes, through 1, 3, 6, 12, 18 and 24 in the cell.", "method": "Plane-wave PAW DFT in our DFT code, with a smooth cutoff centred on 570 eV, a Γ-centred 3×3 mesh, a dipole correction, and Gaussian smearing of 0.02 eV, extrapolated to zero. Slabs and gases were relaxed in r²SCAN+rVV10. RPBE, rev-vdW-DF2 and HSE06 are single points on the r²SCAN+rVV10 structures and lattice, and of those only rev-vdW-DF2 has dispersion. The cell keeps the untreated lattice, so a modified layer can be strained. Energies have no zero-point, thermal or spin–orbit terms, and none is a barrier. Each slab's energy had a search for lower electronic states, spin-polarised ones included (a lighter one in HSE06). Each gas is the lowest of a few shapes, in each functional's own lowest spin, which needn't be the measured ground state.", "starting_surface": "H₁₂Si₇₅, over 153.5 Å². The slab was cut from the bulk crystal, with 3 bilayers, adatoms on T4 sites and an H-capped back. The lowest bilayer and its H are held. The (2×2) pattern is a model of the real face's larger 7×7 reconstruction.", "search": "Basin hopping with short anneals, on the learned potentials PET-MAD-XS and PET-MAD-S (1.6), which have no spin, tried 4,056 structures, with the added atoms on the surface, in its bonds and beneath it. The surface's own atoms could move, but none was added or lost. A structure didn't count if a molecule had come off, if two like added atoms had bonded, if one lay among the held atoms, or if it stood over 6 Å above the starting top. DFT calculated 6 of them and relaxed 5, with PET-MAD-S choosing the optimiser's steps. The lowest in this cell needn't be the real surface's form, nor one that it can reach.", "known_errors": "This kind's check against measurements passed for structures, and missed for energies and levels. In r²SCAN+rVV10, 25 bond lengths of adatoms on metals, Si and Ge were off by a mean 1.3% (0.03 Å), and the commonest site was right in all 30 layers, though for I on Ni(100) the lowest structure was a rebuilt one, and not the measured overlayer. It overbound H, O, Cl and I on metals by a mean 12% of the bond to the free atom (0.41 eV in 14 cases, against a mark of 8%), and by 28% in the four with a halogen. On those 14, rev-vdW-DF2 erred by 12% and RPBE by 5%. They take the lowest calculated coverage, which can be below the measured one. In r²SCAN+rVV10, eight changes of a work function, ionisation energy or electron affinity were off by a mean 38% (0.51 eV, against a mark of 25%), and 11 of 12 measured signs were right. The largest error was 87% (2.6 eV), for O on diamond, where the search found a rebuilt layer that the real surface needn't have. No binding energy was checked on a semiconductor. Against nine measured enthalpies of reactions among main-group gases, the bare electronic energies were off by a mean 2% (0.16 eV) in r²SCAN+rVV10, 8% in RPBE, 5% in rev-vdW-DF2 and 2% in HSE06. Against four of tungsten's fluorides, which also lack spin–orbit coupling, r²SCAN+rVV10 overbound by a mean 7% (0.9 eV). Removal energies haven't been checked against measurements, and aren't etch rates. They can jump by several eV between coverages, with how well the hole heals. Of about 1,600 whose remaining atoms another calculation also reached, a fifth were over 10% lower with the rest in its lowest known form. RPBE's removal energies can be far below the others'. In one test each on Si, TiN and HfO₂, relaxing the slabs in RPBE at its own volume raised them by 1, 5 and 19% (up to 0.65 eV), which closed under a fifth of that difference. A second search, twice as hard and from another seed, ended over 0.05 eV a cell above or below the first in 3 of 78 plain overlayers, and in 33 of 76 rebuilt layers. Those 33 differed by a median 3% of the mean reaction energy (0.04 eV), and four by over 10%. On the same structures and one k-point, VASP differed from our DFT code by a mean 0.7% in both 173 reaction energies (0.01 eV) and 100 removal energies (0.03 eV). Lower structures can still have been missed. A rebuilt layer's shift of levels depends on the structure that its search ended in, which all the methods share. In 76 such layers a second search moved it by a mean 22% (0.24 eV) in r²SCAN+rVV10, and by up to 2 eV, with a change of sign. It moved 78 plain overlayers' shifts by a mean 4%, and seven of those by 0.05 to 0.5 eV.", "lowest_structure_in_r²SCAN+rVV10": "Back bonds broken in the cell: 1. Added atoms that lie beneath a neighbour: 0.", "reaction_energies_eV (negative is downhill)": [{"reaction": "1/2 S₂(g) → S(surface)", "mean_from_the_starting_surface": {"r²SCAN+rVV10": -2.4, "RPBE": -1.97, "rev-vdW-DF2": -2.31, "HSE06": -2.34}, "methods_on_its_sign": "they agree"}, {"reaction": "S(g) → S(surface)", "mean_from_the_starting_surface": {"r²SCAN+rVV10": -4.82, "RPBE": -4.31, "rev-vdW-DF2": -4.77, "HSE06": -4.67}, "methods_on_its_sign": "they agree"}, {"reaction": "H₂S(g) → S(surface) + H₂(g)", "mean_from_the_starting_surface": {"r²SCAN+rVV10": -1.58, "RPBE": -1.2, "rev-vdW-DF2": -1.54, "HSE06": -1.4}, "methods_on_its_sign": "they agree"}], "taking_off_an_atom": {"about": "The energy to take one atom of the surface into the gas, alone or with ligands from within 5 Å. PET-MAD-S ranked up to 12 unlike atoms that have enough within that reach, mostly with only their own and the nearest others, and DFT relaxed what the easiest of those left behind. That had no further search, so each value is an upper bound on its reaction's energy in this cell. A lone atom was taken from a modified site. Bonds and moves are net changes, since a like atom can drop into the hole. Only these products were tried.", "from_this_surface": [{"leaves_as": "Si(g)", "its_unpaired_electrons_in_r²SCAN+rVV10": 2, "energy_eV": {"r²SCAN+rVV10": 5.81, "RPBE": 5.57, "rev-vdW-DF2": 6.05, "HSE06": 5.8}, "methods_on_the_sign": "they agree", "bonds_cut": {"Si–Si": 3, "Si–S": 1}, "atoms_tried": 2, "largest_move_of_the_rest_Å": 0.86}, {"leaves_as": "SiS(g)", "its_unpaired_electrons_in_r²SCAN+rVV10": 0, "energy_eV": {"r²SCAN+rVV10": 3.73, "RPBE": 2.99, "rev-vdW-DF2": 3.53, "HSE06": 3.57}, "methods_on_the_sign": "they agree", "bonds_cut": {"Si–Si": 3, "Si–S": 1}, "its_ligands": "It had 1 of its 1 ligand already.", "atoms_tried": 7, "largest_move_of_the_rest_Å": 0.42}], "from_the_starting_surface": [{"leaves_as": "Si(g)", "its_unpaired_electrons_in_r²SCAN+rVV10": 2, "energy_eV": {"r²SCAN+rVV10": 5.23, "RPBE": 4.85, "rev-vdW-DF2": 5.2, "HSE06": 5.11}, "methods_on_the_sign": "they agree", "bonds_cut": {"Si–Si": 4}, "atoms_tried": 5, "largest_move_of_the_rest_Å": 0.53}]}, "the_modified_layer": {"about": "All in r²SCAN+rVV10, as means over each group. For the surface's own atoms, two numbers are the values before and after the modification. Bonds are judged by distance. A back bond joins two of the starting surface's atoms, other than H and terminal groups, and counts as broken once it's 25% longer or another atom has gone into it. ICOHP (more negative for a stronger covalent bond, and not a bond energy) and the bond order ICOBI come from our DFT code's own, still provisional projection, and compare only between bonds of the same elements. Bader's charges are left out where their basins are in doubt. Löwdin's depend on the projection, and show only trends.", "added_atoms": [{"atoms": "1 S, bonded to 2 Si", "height_over_those_Å": 1.38, "Bader_charge_e": -1.31, "Löwdin_charge_e": -0.25, "S–Si": {"length_Å": 2.18, "ICOHP_eV": -6.26, "ICOBI": 0.93}}], "lowest_and_highest_added_atom_over_the_starting_top_Å": [0.82, 0.82], "mean_distance_to_the_nearest_like_added_atom_Å": {"S": 13.31}, "the_surface's_atoms": [{"atoms": "2 Si, bonded to 1 S of the added atoms", "rise_Å": 0.08, "Bader_charge_e": [0.0, 0.63], "change_of_Löwdin_charge_e": 0.23, "back_bonds_an_atom": {"before": 4.0, "kept": 3.0, "broken": 1.0}, "kept_back_bonds": {"to": "Si", "length_Å": [2.422, 2.411], "ICOHP_eV": [-4.44, -4.6], "ICOBI": [0.796, 0.793]}}], "broken_back_bonds_in_the_cell": 1}, "levels_eV": {"about": "The edges are the highest filled and lowest empty levels on the mesh, from the vacuum over the top face. The whole slab's are often states of its untreated back, so the upper half's take only levels with a third or more of their weight above about the starting slab's middle, and can jump by 1 eV or more as a level crosses that share. They are a thin slab's, which may be surface states, and aren't the bulk's ionisation energy or electron affinity.", "edges": {"r²SCAN+rVV10": {"before": {"whole_slab": [-5.07, -4.35], "upper_half": [-5.07, -4.35]}, "after": {"whole_slab": [-5.06, -4.4], "upper_half": [-5.06, -4.4]}}, "HSE06": {"before": {"whole_slab": [-5.21, -4.15], "upper_half": [-5.21, -4.15]}, "after": {"whole_slab": [-5.21, -4.2], "upper_half": [-5.21, -4.2]}}}, "rise_of_the_vacuum_level_over_the_held_atoms'_potential": {"r²SCAN+rVV10": 0.04, "RPBE": 0.04, "rev-vdW-DF2": 0.04, "HSE06": 0.05}}, "other_structures": {"others_that_r²SCAN+rVV10_relaxed_to_within_0.01_to_0.2_eV_a_cell": 1, "some_with_other_sites_or_bonds (which needn't be the next lowest)": [{"r²SCAN+rVV10_energy_above_this_one_eV_a_cell": 0.13, "added_atoms": "1 S bonded to 2 Si. Broken bonds of the surface's own: 2."}, {"r²SCAN+rVV10_energy_above_this_one_eV_a_cell": 0.65, "added_atoms": "1 S bonded to 1 Si. Broken bonds of the surface's own: 0."}]}, "structure": {"about": "Relaxed in r²SCAN+rVV10, in Cartesian Å, and without its 60 deepest atoms.", "cell": [[13.315, 0.0, 0.0], [-6.657, 11.531, 0.0], [0.0, 0.0, 29.0]], "added": ["S -3.73 7.69 12.55"], "others": ["Si -1.68 7.69 11.86", "Si 4.41 3.85 11.72", "Si 4.41 11.52 11.72", "Si 8.84 3.87 11.04", "Si -4.47 11.51 11.04", "Si 2.18 7.69 10.99", "Si 8.85 7.69 10.47", "Si 12.13 1.82 10.46", "Si 5.47 2.03 10.46", "Si -1.12 5.82 10.45", "Si -1.12 9.56 10.45", "Si 2.29 3.83 10.44", "Si 8.95 0.02 10.44", "Si 5.44 5.66 10.44", "Si 5.44 9.71 10.44", "Si 10.93 3.84 9.95", "Si 4.27 0.01 9.95", "Si 7.81 2.07 9.93", "Si 1.16 1.78 9.93", "Si 4.27 7.69 9.91", "Si 7.76 5.64 9.90", "Si -5.55 9.74 9.90", "Si 1.19 5.88 9.86", "Si 1.19 9.50 9.86", "Si -2.31 7.69 9.46", "Si 4.39 3.82 9.33", "Si 11.05 0.02 9.33"]}, "beyond_DFT": {"method": "The RPA is exact exchange and the random-phase approximation's correlation on PBEsol's orbitals, in our DFT code, as single points without spin on the r²SCAN+rVV10 structures, and rSE adds renormalised single excitations. The slabs have one shifted k-point, or 2×2 where that needed a large correction, and 10 Å or more of vacuum, and the response a cutoff of 200 eV, with our DFT code's own corrections for the mesh and that cutoff. A 2×2 mesh moved three such energies by at most 2%, and six with large corrections by 1 to 22% (about 0.02 eV at most). 400 eV moved three on Si(100) by about 1%. These values haven't been checked against measurements.", "k_mesh": "1×1", "reaction": "H₂S(g) → S(surface) + H₂(g)", "mean_from_the_starting_surface_eV": {"RPA": -1.56, "RPA+rSE": -1.76}}, "run_times": ["r²SCAN+rVV10 relaxation of the starting surface in our DFT code, with other functionals' single points (87 atoms): 509 s on 16 vCPUs (AMD EPYC).", "r²SCAN+rVV10 relaxations of a gas in our DFT code, with other functionals' single points, 6 runs (1 to 3 atoms): 29 to 671 s each on 8 vCPUs (AMD EPYC).", "relaxations with the treatment undone, on the learned potential PET-MAD-S (1.6): 37 s on 16 vCPUs (AMD EPYC 9755).", "r²SCAN+rVV10 relaxations of the surfaces that products leave behind, in our DFT code, with other functionals' single points, 2 runs (86 atoms): 1,273 to 8,222 s each on 16 vCPUs (AMD EPYC, Intel Xeon Platinum 8488C).", "HSE06 single points in our DFT code, from r²SCAN+rVV10's states, 2 runs (87 to 88 atoms): 68 to 82 s each on one H100.", "basin hopping on the learned potentials PET-MAD-XS and PET-MAD-S (1.6), 2 runs (88 atoms): 862 to 1,010 s each on 16 vCPUs (AMD EPYC).", "r²SCAN+rVV10 relaxations of a coverage's candidates in our DFT code, with other functionals' single points (88 atoms): 7,944 s on 16 vCPUs (Intel Xeon).", "the RPA on PBEsol's orbitals, in our DFT code, 4 runs (2 to 88 atoms): 11 to 61 s each on one H100."]}